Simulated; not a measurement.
{"formula": "Hf3PtCu2", "space_group": "P-3m1", "property": "electric field gradients and quadrupole couplings", "method": {"name": "r²SCAN", "program": "dft", "known_error": "These runs use's own PAW data, which differ from the ground state's."}, "notes": ["The gradients are for atoms at rest. Vzz is the tensor's principal value of largest size. A coupling is the size of eQVzz/h, for the isotope's tabulated quadrupole moment Q (Stone, IAEA, INDC(NDS)-0833, 2021). A site's number counts its element's sites in the structure's order.", "Spin–orbit coupling is left out, which can move the gradients at and beside Hf and Pt. In our tests it moved some heavy elements' by next to nothing, and Bi's in Bi₂Se₃ by over half.", "We haven't compared a gradient at Pt with measurement, so the known error doesn't cover it."], "caution": "Some of these results are doubtful; see the notes after them.", "values": {"sites": {"Hf1": {"Vzz_1e21_V_per_m2": -2.03, "asymmetry": 0.0, "isotope": "177Hf", "quadrupole_coupling_size_MHz": 165, "highest_NQR_line_MHz": 35.4}, "Hf2": {"Vzz_1e21_V_per_m2": 4.7, "asymmetry": 0.0, "isotope": "177Hf", "quadrupole_coupling_size_MHz": 383, "highest_NQR_line_MHz": 82.1}, "Pt": {"Vzz_1e21_V_per_m2": 8.29, "asymmetry": 0.0, "Vzz_axis": "along c (towards a neighbouring Hf)"}, "Cu": {"Vzz_1e21_V_per_m2": 1.07, "asymmetry": 0.0, "isotope": "63Cu", "quadrupole_coupling_size_MHz": 5.7, "highest_NQR_line_MHz": 2.85}}}, "structure": {"cell": {"a": 4.593, "c": 5.689}, "sites": [["Hf", "1a", 0, 0, 0], ["Hf", "2d", "1/3", "2/3", 0.3352], ["Pt", "1b", 0, 0, 0.5], ["Cu", "2d", "1/3", "2/3", 0.8664]], "relaxed_in": "r²SCAN", "starting_structure": "a calculated one from the Alexandria database"}, "ground_state": {"method": "r²SCAN", "program": "dft", "energy_above_hull_meV_per_atom": 87, "magnetic_order": "none"}, "notes_on_the_results": {"notes": ["By Löwdin's projections in the DFT code, Pt's d orbitals hold 8.80 electrons, and dxy + dx²−y² − (dxz + dyz)/2 − dz² is −0.02, with z along the axis of Vzz. These counts move charge from anions to cations, so they compare only between sites with like neighbours, and to about 0.03 electron. A positive imbalance makes Vzz more positive, but uneven p orbitals, which aren't counted, often outweigh it.", "The gradient at Pt is what is left of large parts that cancel.", "At Hf1, Hf2 and Cu, a coarser mesh of k-points may change the gradient by up to a quarter, or by 0.04 × 10²¹ V/m² where it is small."]}, "run_times": {"this_property": ["r²SCAN single point with electric field gradients (6 atoms, 3,888 k-points): 75 s on 4 vCPUs (Intel Xeon).", "r²SCAN single point with electric field gradients on a coarser k-mesh as a check (6 atoms, 2,112 k-points): 52 s on 4 vCPUs (Intel Xeon).", "r²SCAN single point (6 atoms, 972 k-points): 29 s on 4 vCPUs (Intel Xeon).", "Together these used 10 vCPU-minutes."]}}